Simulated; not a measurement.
{"reaction": "[MoOCl₂(OH)(H₂O)₂] + H⁺ + e⁻ ⇌ [MoOCl₂(H₂O)₃]", "what": "Reduction of Mo(V) with 2 × chloride, at a net charge of 0, to Mo(IV), with a proton for each electron", "ligand": {"name": "chloride", "as_a_neutral_molecule": "HCl", "SMILES_without_its_movable_protons,_and_with_its_donors_numbered": "[Cl-:1]"}, "about": "An equilibrium in water at 25 °C and infinite dilution, of the sort that decides what wet etches, cleans and polishes dissolve and keep in solution. A complex here has one central atom, and is given in its lowest form found, with whatever number of bound waters that has. Ions and ligands are crossed to fill series, so many of these species would really precipitate, polymerise or react further, or form too slowly to be seen, and none of that is considered.", "series": ["Reduction of M(V) with 2 × chloride, at a net charge of 0, to M(IV), with a proton for each electron", "Reduction of Mo(V) with 2 × L, at a net charge of 0, to Mo(IV), with a proton for each electron", "Reduction of Mo(V) with n × chloride, at a net charge of 0, to Mo(IV), with a proton for each electron", "Reduction of Mo(V) with 2 × chloride, at a net charge of q, to Mo(IV), with a proton for each electron"], "method": {"solvent": "There are two models of the water, both inside a continuum. The fuller one gives each solute 12 explicit outer waters, beyond any that are bound to its centre. The other has no outer waters. The continuum has no hydrogen bonds, and hydrates small or highly charged ions too weakly, so without outer waters a reaction that neutralises charge is often too favourable by many powers of ten.", "structures": "The learned potential OrbMol-v2, with a cheap continuum and corrections from DFT, searched the number of bound waters, the donors, the protons' places, the shape and the conformation. The lowest forms were then relaxed in B3LYP-D4 by PySCF, in C-PCM water with SMD's radii, with def2-SVP on H to F, def2-TZVP on heavier atoms (less the main groups' f functions), and diffuse functions on N, chalcogens and halogens. They were ranked by their free energy in ωB97M-V, the main method, less 8 kJ/mol for each bound water, which is our estimate of its gain from outer waters. The lowest was given outer waters, as were any close second and any likely form with one or two more bound waters, which may last only among outer ones. The lowest of those was then taken, by that method and the potential's vibrations, or by DFT's own where those were in doubt. It's used in every method. The model with no outer waters uses the form from which that cluster was begun, which needn't be its own lowest. Except under its clusters, a species is described below as it is with no outer waters.", "outer_waters": "The learned potential searched about 250 arrangements of the outer waters on that form, and B3LYP-D4 relaxed the whole of the likeliest cluster in which the solute keeps its protons and ligands. Its vibrations are from one-sided differences of DFT's forces, less the potential's estimate of their anharmonic error. A solute X has the chemical potential of X(H₂O)₁₂, less that of (H₂O)₁₂ at a twelfth of the liquid's concentration. One minimum so stands for the liquid's many arrangements. Bound waters may come off as it relaxes, which leaves more than 12 outer ones, and those further ones are subtracted at water's own chemical potential. The solute's conformation isn't searched again among the waters, so it may keep an inner hydrogen bond that they would really open. A free ligand, or an ion with only water's ligands, usually has the mean of two or three independent searches. Any CCSD(T) value with outer waters is ωB97M-V's, plus what CCSD(T) changes in the reaction without them, in which each proton is for this counted as H₃O⁺ less H₂O. There is none if a species has another form among the waters.", "free_energies": "All methods share the terms for nuclear motion: a rigid rotor with B3LYP-D4's unscaled harmonic vibrations, from differences of its forces, with Grimme's free-rotor entropy for modes under about 100 cm⁻¹. Small imaginary wavenumbers, which waters' nearly free turns often give, count as real. The terms include the spin's multiplicity and the symmetry number, which for a complex and its clusters is that of its donors on the nearest ideal polyhedron, halved if it's chiral and its ligand isn't. A linear complex has the whole molecule's, if that is larger. Other forms, conformers and orbital degeneracy aren't counted. Solutes are at 1 mol/L, and water is the pure liquid.", "stand_ins": "So it searched again, with a closed-shell element standing in for the centre, for the outer waters of [MoOCl₂(OH)(H₂O)₂], and for the outer waters of [MoOCl₂(H₂O)₃]. DFT relaxed both results with the real element, and the second was taken if it was clearly lower or a new form.", "energies": "Final energies are single points by PySCF, in the def2-TZVPD basis with density fitting, in SMD's continuum of water at 25 °C, with SMD18's radii for Br and I and at least 2 Å for each metal. Elements past Kr have def2's scalar-relativistic core potentials, and there is no other relativity, no spin–orbit coupling and no counterpoise correction. The second continuum is C-PCM, with 1.2 times the van der Waals radii (1.32 Å for H, and at least 2.4 Å for metals) and no surface tensions. The values in a vacuum are on the same structures. There most ions with two or more negative charges don't bind their last electrons, which only the basis holds in. Open shells are unrestricted. Several fillings of the centre's open shell were tried where its levels lie close.", "water": "With outer waters, a water molecule's chemical potential is the step from (H₂O)₁₂ to (H₂O)₁₃, by the means of about 16 searches of each. Without them, it's that of one molecule in the continuum, at 55.34 mol/L.", "electrons": "The electron is at the standard hydrogen electrode, with H₂ gas at 1 bar calculated in the same method.", "properties": "Charges, spins and Wiberg's bond orders are of ωB97M-V's orbitals in SMD, in intrinsic atomic orbitals that are built on the free atoms' Hartree–Fock orbitals. The frontier levels are that calculation's too, where the lowest empty one is often a diffuse state, and the dipole is about the centre of mass.", "tests": "Of 464 species that were searched again with twice the starts, 13 came out over 14 kJ/mol lower with outer waters, which is 2.5 powers of ten in a constant, and 13 as much higher. The largest fall was 25 kJ/mol. Of 925 searches of outer waters on ions that had several, 1 ended over 25 kJ/mol above their middle one, or the lower of two. Such a stray is left out, but wouldn't be noticed in a complex with a ligand, which nearly always has only one. In 189 reactions with no outer waters, ωB97M-V/def2-QZVPPD was 2.9 kJ/mol from the main method on average (4.2% of their free energies' mean size). In 189 reactions with no outer waters, ωB97M-V by Psi4 was 0.9 kJ/mol from the main method on average (1.3% of their free energies' mean size).", "runs": "The runs below include those on rival forms, whose warnings needn't apply to the forms that are used."}, "results": [{"model": "with 12 outer waters", "equation": "[MoOCl₂(OH)(H₂O)₂] + H⁺ + e⁻ ⇌ [MoOCl₂(H₂O)₃]", "known_error": "Against 76 potentials that were measured, or follow from measured constants, ωB97M-V's values with 12 outer waters were 0.20 V off on average (34% of their mean size), with a mean error of +0.12. The other methods' average misses were: PBE0-D3(BJ) 0.19, r²SCAN-D4 0.31, CCSD(T) 0.08 (on 12). Between like-charged cases that differ only in the ion or the ligand, the 104 changes were off by 35% of their measured mean size, and 96% of the 83 of 0.2 V or more had the right sign. Within one oxidation state, the 46 changes were off by 14% of their measured mean size, and 100% of the 35 of 0.2 V or more had the right sign. The check of ωB97M-V, whose marks were 0.3 V, 50% and 85%, was passed. For the 4 with this case's charges, the mean error was +0.08. For the 6 with this ligand, the mean error was +0.02, with a standard deviation of 0.19. Too few have this ion to give an error for those.", "scatter": "Independent searches of one solute's outer waters scatter by about 6 kJ/mol, which here is a standard deviation of about 0.08 in the value.", "standard potential against the hydrogen electrode, in V": {"ωB97M-V": 0.23, "PBE0-D3(BJ)": -0.07, "r²SCAN-D4": -0.47}, "agreement": "The 3 methods differ in sign, and span 0.70, or 304% of ωB97M-V's value. They share the structures and the model of the water, whose errors aren't in that spread."}, {"model": "with no outer waters", "equation": "[MoOCl₂(OH)(H₂O)₂] + H⁺ + e⁻ ⇌ [MoOCl₂(H₂O)₃]", "known_error": "Against 76 potentials that were measured, or follow from measured constants, ωB97M-V's values with no outer waters were 0.47 V off on average (83% of their mean size), with a mean error of +0.43. The other methods' average misses were: PBE0-D3(BJ) 0.36, r²SCAN-D4 0.27, LC-ωPBE-D3(BJ) 0.44, CCSD(T) 0.29 (on 12). Between like-charged cases that differ only in the ion or the ligand, the 104 changes were off by 29% of their measured mean size, and 99% of the 83 of 0.2 V or more had the right sign. Within one oxidation state, the 46 changes were off by 18% of their measured mean size, and 100% of the 35 of 0.2 V or more had the right sign. The check of ωB97M-V, whose marks were 0.3 V, 50% and 85%, was missed. For the 4 with this case's charges, the mean error was +0.25. For the 6 with this ligand, the mean error was +0.51, with a standard deviation of 0.38. Too few have this ion to give an error for those.", "standard potential against the hydrogen electrode, in V": {"ωB97M-V": 0.09, "PBE0-D3(BJ)": -0.22, "r²SCAN-D4": -0.63, "LC-ωPBE-D3(BJ)": -0.05}, "agreement": "The 4 methods differ in sign, and span 0.72. They share the structures and the model of the water, whose errors aren't in that spread.", "in_another_continuum": {"ωB97M-V in C-PCM": 0.13}}], "change_per_unit_of_pH_V": -0.059, "free_energy's_parts_kJ_per_mol, with H₂ as the reductant": {"ωB97M-V energy in a vacuum": -32.4, "ωB97M-V SMD solvation": -12.1, "B3LYP-D4 nuclear motion, with spin and symmetry": 36.2, "total with no outer waters": -8.2, "ωB97M-V change to the model with outer waters": -13.5, "total with 12 outer waters": -21.8}, "species": [{"species": "[MoOCl₂(OH)(H₂O)₂]", "spin": "doublet", "spins_tried": ["doublet"], "ωB97M-V_⟨S²⟩": 0.758, "coordination_number": 6, "shape": "distorted octahedral", "opposite_each_other": ["Cl and H₂O", "Cl and OH", "H₂O and O"], "bonds_to_the_centre": [{"donor": "Cl", "B3LYP-D4_lengths_Å": [2.358, 2.42], "ωB97M-V_bond_orders": [0.7, 0.59]}, {"donor": "O", "B3LYP-D4_lengths_Å": [1.672], "ωB97M-V_bond_orders": [1.98]}, {"donor": "OH", "B3LYP-D4_lengths_Å": [1.931], "ωB97M-V_bond_orders": [0.76]}, {"donor": "H₂O", "B3LYP-D4_lengths_Å": [2.172, 2.379], "ωB97M-V_bond_orders": [0.3, 0.18]}], "ωB97M-V_charges_e": {"Mo": 1.6, "Cl, on average": -0.51, "O": -0.47, "H₂O, on average": 0.16, "OH": -0.42}, "ωB97M-V_spin_on_the_centre": 0.98, "most_positive_proton": {"on": "O", "ωB97M-V_charge_e": 0.449, "B3LYP-D4_bond_length_Å": 0.974}, "ωB97M-V_levels_eV": {"highest filled": -9.289, "lowest empty": -0.82}, "ωB97M-V_dipole_D": 12.56, "ωB97M-V_SMD_solvation_energy_kJ_per_mol": -124.8, "B3LYP-D4_zero_point_energy_kJ_per_mol": 178.0, "symmetry_number": 0.5, "searched": {"relaxations by the learned potential": 132, "constitutions ranked by DFT": 9, "forms that DFT began to relax": 7}, "other_forms": [{"form": "[MoOCl₂(OH)(H₂O)]", "spin": "doublet", "shape": "trigonal bipyramidal", "donors": {"Cl": 2, "O": 1, "OH": 1, "H₂O": 1}, "free_energy_above_it_with_no_outer_waters_kJ_per_mol": {"ωB97M-V": 3.8, "PBE0-D3(BJ)": -2.6, "r²SCAN-D4": 2.9, "LC-ωPBE-D3(BJ)": 1.4}}], "B3LYP-D4_harmonic_wavenumbers_cm⁻¹": "99 124 130 147 155 164 173 192 203 234 240 253 273 299 334 353 362 467 559 596 704 740 1001 1566 1581 3707 3746 3756 3781 3828", "B3LYP-D4_atoms_Å": "Mo 0.000 0.000 0.000; Cl -2.032 0.000 -1.314; Cl -1.042 1.015 1.855; O 0.728 1.335 -0.695; O -1.085 -1.997 0.702; O 0.806 -1.413 -1.440; O 1.339 -0.789 1.145; H 1.292 -0.618 2.100; H 1.378 -2.112 -1.075; H 0.204 -1.845 -2.072; H -1.750 -2.406 0.124; H -0.494 -2.713 0.986", "its_clusters_with_outer_waters": [{"hydrogen_bonds_given_to_the_outer_waters": 5, "hydrogen_bonds_taken_from_them": 4, "ωB97M-V_charge_on_them_e": 0.24, "B3LYP-D4_bonds_to_the_centre_Å": {"Cl": [2.39, 2.458], "O": [1.673], "OH": [1.946], "H₂O": [2.106, 2.347]}, "ωB97M-V_chemical_potential_less_that_with_no_outer_waters_kJ_per_mol": -9.1}], "the_first_cluster's_B3LYP-D4_atoms_Å": "Mo 0.000 0.000 0.000; Cl -0.600 0.840 -2.231; Cl -0.930 1.947 1.027; O 1.601 0.479 -0.076; O -2.230 -0.715 -0.155; O 0.330 -1.865 -0.920; O -0.105 -0.957 1.691; H -0.551 -0.565 2.495; H 0.819 -2.589 -0.412; H -0.481 -2.305 -1.340; H -2.336 -1.494 -0.747; H -2.735 -0.931 0.669; O -3.482 1.236 3.097; H -2.972 1.690 2.406; H -3.751 0.389 2.671; O -1.594 -1.536 -4.288; H -2.394 -1.224 -4.738; H -1.277 -0.762 -3.783; O 3.680 -3.178 1.626; H 3.269 -2.443 2.152; H 3.985 -3.822 2.283; O 2.390 -1.133 2.873; H 1.507 -1.087 2.433; H 2.191 -1.296 3.807; O -1.260 -0.240 4.016; H -2.018 0.354 3.819; H -1.678 -1.118 4.149; O -1.823 -5.509 -1.692; H -0.854 -5.695 -1.592; H -2.232 -5.842 -0.879; O -0.855 -3.536 1.825; H -0.613 -2.576 1.718; H -1.478 -3.715 1.103; O 0.880 -5.843 -1.518; H 1.180 -6.705 -1.195; H 1.172 -5.191 -0.834; O -2.504 -2.755 3.856; H -2.851 -3.425 4.463; H -1.905 -3.224 3.224; O 1.431 -3.893 0.312; H 2.278 -3.702 0.797; H 0.727 -3.960 0.996; O -3.834 -1.263 1.987; H -4.682 -1.644 1.711; H -3.476 -1.866 2.684; O -1.889 -2.815 -1.884; H -1.901 -2.534 -2.828; H -1.926 -3.806 -1.846"}, {"species": "[MoOCl₂(H₂O)₃]", "spin": "singlet", "spins_tried": ["triplet", "singlet"], "coordination_number": 6, "shape": "distorted octahedral", "opposite_each_other": ["Cl and Cl", "H₂O and H₂O", "H₂O and O"], "bonds_to_the_centre": [{"donor": "Cl", "B3LYP-D4_lengths_Å": [2.454, 2.455], "ωB97M-V_bond_orders": [0.5, 0.5]}, {"donor": "O", "B3LYP-D4_lengths_Å": [1.676], "ωB97M-V_bond_orders": [2.01]}, {"donor": "H₂O", "B3LYP-D4_lengths_Å": [2.125, 2.128, 2.405], "ωB97M-V_bond_orders": [0.36, 0.35, 0.17]}], "ωB97M-V_charges_e": {"Mo": 1.27, "Cl, on average": -0.62, "O": -0.55, "H₂O, on average": 0.17}, "most_positive_proton": {"on": "O", "ωB97M-V_charge_e": 0.44, "B3LYP-D4_bond_length_Å": 0.973}, "ωB97M-V_levels_eV": {"highest filled": -7.676, "lowest empty": 0.523}, "ωB97M-V_dipole_D": 9.25, "ωB97M-V_SMD_solvation_energy_kJ_per_mol": -136.9, "B3LYP-D4_zero_point_energy_kJ_per_mol": 209.0, "symmetry_number": 2, "searched": {"relaxations by the learned potential": 264, "constitutions ranked by DFT": 21, "forms that DFT began to relax": 14}, "other_forms": [{"form": "[MoCl₂(OH)₂(H₂O)₂]", "spin": "triplet", "shape": "octahedral", "donors": {"Cl": 2, "OH": 2, "H₂O": 2}, "free_energy_above_it_with_no_outer_waters_kJ_per_mol": {"ωB97M-V": 4.7, "PBE0-D3(BJ)": -17.3, "r²SCAN-D4": -32.8, "LC-ωPBE-D3(BJ)": -14.1}}, {"form": "[MoOCl₂(H₂O)₂]", "spin": "singlet", "shape": "trigonal bipyramidal", "donors": {"Cl": 2, "O": 1, "H₂O": 2}, "free_energy_above_it_with_no_outer_waters_kJ_per_mol": {"ωB97M-V": 7.1, "PBE0-D3(BJ)": -0.3, "r²SCAN-D4": 3.9, "LC-ωPBE-D3(BJ)": 4.6}}], "B3LYP-D4_harmonic_wavenumbers_cm⁻¹": "80 97 111 127 146 151 172 205 212 221 228 268 281 293 305 321 331 356 416 423 540 656 709 991 1566 1580 1586 3710 3712 3748 3786 3786 3829", "B3LYP-D4_atoms_Å": "Mo 0.000 0.000 0.000; Cl 2.006 -0.986 -1.016; Cl -1.482 0.665 1.840; O -0.859 0.520 -1.341; O -0.796 -1.963 0.168; O 1.226 -0.745 1.930; O 1.128 1.769 0.356; H -0.272 -2.754 -0.048; H -1.413 -2.201 0.881; H 2.191 -0.809 1.839; H 1.063 -0.274 2.763; H 2.082 1.814 0.173; H 0.946 2.342 1.121", "forms_compared_with_outer_waters": {"about": "Each is from its own search, and as DFT left it. Their free energies are by ωB97M-V and the learned potential's vibrations, and are unsure by about 10 kJ/mol. ", "forms": [{"form": "[MoOCl₂(H₂O)₃]", "spin": "singlet", "shape": "octahedral", "donors": {"Cl": 2, "O": 1, "H₂O": 3}, "free_energy_kJ_per_mol": 0}, {"form": "[MoCl₂(OH)₂(H₂O)₂]", "spin": "triplet", "shape": "octahedral", "donors": {"Cl": 2, "OH": 2, "H₂O": 2}, "free_energy_kJ_per_mol": 14}]}, "its_clusters_with_outer_waters": [{"hydrogen_bonds_given_to_the_outer_waters": 6, "hydrogen_bonds_taken_from_them": 6, "ωB97M-V_charge_on_them_e": 0.26, "B3LYP-D4_bonds_to_the_centre_Å": {"Cl": [2.505, 2.513], "O": [1.68], "H₂O": [2.111, 2.118, 2.353]}, "ωB97M-V_chemical_potential_less_that_with_no_outer_waters_kJ_per_mol": -22.6}], "the_first_cluster's_B3LYP-D4_atoms_Å": "Mo 0.000 0.000 0.000; Cl 2.327 -0.794 -0.478; Cl -2.232 0.626 0.970; O -0.284 0.605 -1.541; O -0.745 -1.968 -0.244; O 0.456 -0.881 2.134; O 0.807 1.700 0.957; H -0.175 -2.780 -0.285; H -1.571 -2.227 0.256; H 0.408 -1.873 2.209; H -0.130 -0.553 2.864; H 1.720 1.756 1.344; H 0.217 2.290 1.514; O 2.304 2.593 4.913; H 2.812 2.020 5.507; H 2.641 2.386 4.009; O 3.115 1.912 2.351; H 3.328 0.958 2.493; H 3.912 2.312 1.970; O 0.563 -4.310 -0.118; H 1.556 -4.284 -0.123; H 0.293 -5.071 -0.653; O 3.207 -3.859 0.137; H 3.060 -2.921 -0.097; H 3.287 -3.849 1.118; O -1.920 -2.940 3.726; H -2.274 -3.589 4.352; H -1.043 -3.286 3.429; O -2.956 -2.496 1.180; H -3.190 -1.551 1.220; H -2.668 -2.710 2.098; O -0.425 2.247 4.899; H -0.662 1.310 4.750; H 0.561 2.279 4.944; O 0.433 -3.561 2.538; H 1.371 -3.685 2.810; H 0.366 -3.975 1.648; O -0.841 3.209 2.385; H -0.724 2.901 3.324; H -1.650 2.760 2.082; O 3.182 -0.820 2.605; H 2.195 -0.785 2.608; H 3.366 -0.912 1.651; O -1.423 -0.244 3.991; H -1.679 -1.194 4.069; H -1.994 0.108 3.284; O 3.166 -3.577 2.934; H 3.309 -2.603 2.981; H 3.736 -3.972 3.612"}], "run_times": ["a search by a learned potential (OrbMol-v2, with a cheap continuum), with single points and forces by B3LYP-D4 in C-PCM water in PySCF, 3 runs (15 to 16 atoms): 206 to 331 s each on 8 vCPUs (AMD EPYC, Intel Xeon).", "relaxation of the likeliest forms by B3LYP-D4 in C-PCM water, in PySCF, 3 runs (12 to 13 atoms): 215 to 445 s each on 8 vCPUs (AMD EPYC).", "a search by a learned potential (OrbMol-v2, with a cheap continuum), with single points by B3LYP-D4 in C-PCM water in PySCF (3 atoms): 18 s on 8 vCPUs (AMD EPYC).", "relaxation of the likeliest forms by B3LYP-D4 in C-PCM water, in PySCF (3 atoms): 17 s on 4 vCPUs (AMD EPYC).", "vibrations by B3LYP-D4 in C-PCM water, in PySCF, 3 runs (2 to 10 atoms): 5 to 244 s each on 4 vCPUs (AMD EPYC).", "def2-TZVPD single points in PySCF, in four functionals in SMD water, and in ωB97M-V also in C-PCM and a vacuum, 14 runs (2 to 13 atoms): 5 to 371 s each on 4 vCPUs (AMD EPYC, Intel Xeon).", "vibrations by B3LYP-D4 in C-PCM water, in PySCF, 4 runs (9 to 13 atoms): 137 to 246 s each on 16 vCPUs (AMD EPYC, Intel Xeon).", "a search of outer waters by a learned potential (OrbMol-v2, with a cheap continuum), 3 runs (48 to 49 atoms): 786 to 1,220 s each on 32 vCPUs (AMD EPYC, Intel Xeon).", "relaxation with outer waters by B3LYP-D4 in C-PCM water, in PySCF, 6 runs (48 to 49 atoms): 741 to 1,922 s each on 16 vCPUs (AMD EPYC, Intel Xeon).", "a search of outer waters by a learned potential (OrbMol-v2, with a cheap continuum), with a closed-shell stand-in for the centre, 3 runs (48 to 49 atoms): 999 to 1,366 s each on 32 vCPUs (AMD EPYC, Intel Xeon).", "vibrations with outer waters by B3LYP-D4 in C-PCM water, in PySCF, 5 runs (48 to 49 atoms): 1,353 to 1,991 s each on 32 vCPUs (AMD EPYC, Intel Xeon).", "def2-TZVPD single points in PySCF, in three functionals in SMD water, 3 runs (48 to 49 atoms): 1,349 to 2,298 s each on 16 vCPUs (AMD EPYC, Intel Xeon).", "relaxation by B3LYP-D4 in C-PCM water, in PySCF (2 atoms): 17 s on 4 vCPUs (AMD EPYC)."]}